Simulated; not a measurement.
{"formula": "SrCa3F8", "space_group": "Pm-3m", "property": "effective masses", "method": {"name": "r²SCAN without spin–orbit coupling or phonons, as the bare bands' conductivity masses, averaged over each edge's carriers at 300 K", "program": "The DFT code and BoltzTraP2 26.3.1", "known_error": "In our tests against HSE06 with spin–orbit coupling, r²SCAN's mean masses were 8% off for the electrons of 12 semiconductors and 13% off for the holes of nine, which were mostly too light."}, "notes": ["The distance to the next band is the least at one k-point, among the states within 0.1 eV of the edge.", "The remaining notes are on the crystal's structure and ground state.", "The gap of a halide in r²SCAN is typically 25 to 35% too narrow, by our tests."], "values": {"electron_mass_mₑ": 0.59, "electron_density_of_states_mass_mₑ": 0.58, "effective_density_of_conduction_states_at_300_K_per_cm3": 1.1e+19, "conduction_bottom_at": "Γ", "distance_to_the_next_conduction_band_eV": 0.7, "hole_mass_mₑ": 2.9, "hole_density_of_states_mass_mₑ": 5.9, "effective_density_of_valence_states_at_300_K_per_cm3": 3.6e+20, "valence_top_at": "Γ", "distance_to_the_next_valence_band_eV": 0.0}, "structure": {"cell": {"a": 5.531}, "sites": [["Sr", "1a", 0, 0, 0], ["Ca", "3c", 0, 0.5, 0.5], ["F", "8g", 0.2561, 0.2561, 0.2561]], "relaxed_in": "r²SCAN", "starting_structure": "a calculated one from the Alexandria database"}, "ground_state": {"method": "r²SCAN", "program": "dft", "energy_above_hull_meV_per_atom": 13, "magnetic_order": "none"}, "run_times": {"this_property": ["r²SCAN single point with band energies (12 atoms, 54 k-points, bands at 28 k-points): 9 s on 4 vCPUs (AMD EPYC).", "r²SCAN single point with band energies, 4 runs (12 atoms, 54 k-points): from 6 s to 19 s (both of those: bands at 320 k-points) on 16 vCPUs (AMD EPYC), summing to 48 s.", "BoltzTraP2, band interpolation and Boltzmann transport (12 atoms, 13 bands, 295 irreducible k-points): 7 s on 4 vCPUs (Intel Xeon).", "Together these used 14 vCPU-minutes."]}}